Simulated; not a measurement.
{"formula": "Ba4OS3", "space_group": "Pmm2", "property": "Bader charges", "method": {"name": "r²SCAN+rVV10, with Bader's analysis of the density", "program": "our DFT code", "known_error": "In our tests on over 100 crystals, our DFT code's and VASP's mean charges of an element differed by 0.01 e in the median, and by about 0.3 e at most, in perchlorates, where our DFT code's match a calculation with all the electrons."}, "notes": ["Sites are numbered by element in the order of the structure's list, and are given only where an element's atoms differ by 0.05 e or more.", "A Bader charge is not an oxidation state: in a salt it's usually smaller, and in an alloy it also counts how the atoms share the space.", "Our own script averages the atoms' charges, and gives any maximum of the density on a bond between two like atoms of a non-metal or metalloid to those atoms.", "The remaining notes are on the crystal's structure and ground state.", "The gap in r²SCAN+rVV10 is typically 20 to 30% too narrow, by our tests."], "values": {"mean_charges_e": {"Ba": 1.46, "O": -1.48, "S": -1.45}, "charges_of_unlike_sites_e": {"Ba1": 1.42, "Ba2": 1.45, "Ba3": 1.48}, "mean_basin_volumes_Å3": {"Ba": 27.7, "O": 22.7, "S": 35.9}}, "structure": {"cell": {"a": 4.336, "b": 8.769, "c": 6.343}, "sites": [["Ba", "1a", 0, 0, 0], ["Ba", "1b", 0, 0.5, 0.0538], ["Ba", "2h", 0.5, 0.2233, 0.5493], ["O", "1a", 0, 0, 0.603], ["S", "1b", 0, 0.5, 0.5554], ["S", "2h", 0.5, 0.2456, 0.0562]], "relaxed_in": "r²SCAN+rVV10", "starting_structure": "a calculated one from the Open Quantum Materials Database"}, "ground_state": {"method": "r²SCAN+rVV10", "program": "our DFT code", "energy_above_hull_meV_per_atom": 87, "magnetic_order": "none"}, "notes_on_the_results": {"notes": ["The remaining notes are on the crystal's structure and ground state.", "The crystal's relaxation began in space group Pm with 8 atoms in the primitive cell, and ended within 0.03 Å of the higher symmetry of space group Pmm2."]}, "run_times": {"this_property": ["Our DFT code, r²SCAN+rVV10 single point with Bader charges (8 atoms, 144 k-points): 25 s on 4 vCPUs (AMD EPYC)."]}}